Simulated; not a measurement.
{"formula": "YTaGe", "space_group": "I4/mmm", "property": "Bader charges", "method": {"name": "r²SCAN, with Bader's analysis of the density", "program": "our DFT code", "known_error": "In our tests on over 100 crystals, our DFT code's and VASP's mean charges of an element differed by 0.01 e in the median, and by about 0.3 e at most, in perchlorates, where our DFT code's match a calculation with all the electrons."}, "notes": ["A Bader charge is not an oxidation state: in a salt it's usually smaller, and in an alloy it also counts how the atoms share the space.", "Our own script averages the atoms' charges, and gives any maximum of the density on a bond between two like atoms of a non-metal or metalloid to those atoms.", "Electrons between the atoms, as in an electride, count as an atom's unless the density has a maximum there.", "The values leave out spin–orbit coupling.", "The remaining notes are on the crystal's structure and ground state.", "r²SCAN can give a metal moments that are too large, or that the real one lacks, and can choose the wrong order."], "caution": "The crystal's structure or ground state is in some doubt; see the notes after the results.", "values": {"mean_charges_e": {"Y": 1.52, "Ta": 0.35, "Ge": -1.87}, "mean_basin_volumes_Å3": {"Y": 17.1, "Ta": 18.6, "Ge": 27.6}}, "structure": {"cell": {"a": 4.001, "c": 15.821}, "sites": [["Y", "4e", 0, 0, 0.1752], ["Ta", "4c", 0, 0.5, 0], ["Ge", "4e", 0, 0, 0.3771]], "relaxed_in": "r²SCAN", "starting_structure": "a calculated one from the Alexandria database"}, "ground_state": {"method": "r²SCAN", "program": "our DFT code", "energy_above_hull_meV_per_atom": 37, "magnetic_order": "antiferromagnetic"}, "notes_on_the_results": {"notes": ["The remaining notes are on the crystal's structure and ground state.", "Another structure of this formula, one from OQMD in space group P4/nmm, lies 32 meV per atom below the crystal."]}, "run_times": {"this_property": ["Our DFT code, r²SCAN single point with Bader charges (12 atoms, 392 k-points, spin-polarised): 40 s on 16 vCPUs (Intel Xeon)."]}}